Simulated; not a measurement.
{"material": "amorphous Al₆₇B₃₃ oxynitride with 38% N", "nominal_atomic_percent": {"Al": 29.64, "B": 14.6, "N": 21.19, "O": 34.57}, "how_its_cells_were_made": "The learned potential PET-MAD-S 1.6 cooled 6 melts of about 100 atoms (starting temperature 3400 to 3900 K) at 93 to 110 K/ps, with its pressure corrected to DFT's, to 45% of their starting temperature, and then to 300 K in a few ps. VASP, in r²SCAN+rVV10 without spin, then relaxed each glass's atoms and volume at 0 K. Springs kept the hot anions from pairing. So fast a quench leaves more disorder than a real glass has, and the composition may really crystallise or unmix.", "caution": "Some of these results are doubtful; see the notes after them.", "cell": "Number 5 of 6. One cell's values scatter about the glass's.", "atoms_in_the_cell": {"Al": 30, "B": 15, "N": 21, "O": 36}, "structure": {"method": "A learned potential's quench, last relaxed in r²SCAN+rVV10 by our DFT code.", "cubic_cell_side_angstrom": 10.246, "positions_angstrom": {"Al": [[8.09, 3.59, 7.35], [3.41, 9.48, 2.38], [9.37, 1.05, 6.74], [7.52, 1.42, 9.39], [9.03, 5.7, 5.18], [1.52, 4.71, 0.93], [6.87, 5.1, 2.82], [7.71, 8.68, 5.99], [8.16, 4.26, 10.1], [1.64, 9.94, 8.03], [8.72, 6.54, 8.13], [4.42, 0.25, 9.14], [4.08, 5.26, 2.22], [1.3, 7.0, 9.17], [3.87, 7.61, 8.35], [4.21, 6.19, 5.41], [7.97, 3.06, 4.79], [1.1, 3.93, 3.38], [0.31, 9.4, 1.64], [6.36, 6.57, 0.19], [7.98, 9.22, 1.18], [0.81, 3.13, 5.82], [5.44, 4.82, 8.09], [1.47, 0.72, 4.57], [6.83, 8.88, 8.88], [0.26, 8.36, 4.8], [8.81, 0.23, 3.65], [2.89, 3.04, 8.31], [5.12, 3.37, 5.57], [8.91, 2.57, 1.84]], "B": [[5.21, 8.86, 1.12], [3.65, 1.44, 6.93], [0.59, 3.76, 8.69], [2.42, 8.04, 5.97], [9.38, 6.81, 0.53], [4.09, 0.92, 4.62], [3.73, 5.51, 9.5], [5.45, 7.42, 3.17], [5.0, 2.77, 3.08], [5.0, 8.75, 6.62], [7.79, 7.82, 3.68], [5.29, 2.03, 0.62], [1.66, 5.75, 5.12], [2.72, 8.95, 0.3], [9.59, 10.08, 9.31]], "N": [[1.61, 7.19, 5.13], [2.37, 8.56, 9.16], [3.91, 2.78, 6.79], [9.34, 7.98, 1.26], [6.78, 6.91, 3.35], [0.48, 4.91, 4.87], [5.72, 1.45, 9.72], [8.78, 7.56, 4.82], [4.83, 2.55, 1.71], [8.23, 6.19, 9.97], [8.18, 9.95, 9.6], [5.04, 6.35, 9.12], [6.4, 8.42, 0.43], [5.16, 9.15, 8.03], [0.33, 9.82, 3.7], [2.97, 1.05, 8.23], [2.01, 8.8, 1.51], [3.81, 7.77, 6.39], [4.97, 8.58, 2.51], [4.08, 9.6, 0.49], [4.9, 1.98, 4.25]], "O": [[6.95, 4.11, 8.69], [0.07, 7.11, 8.02], [1.49, 2.48, 4.24], [5.27, 5.12, 6.33], [7.71, 7.96, 7.62], [1.69, 9.16, 6.34], [9.27, 2.89, 5.99], [8.43, 5.36, 6.82], [2.71, 6.08, 8.58], [1.52, 3.62, 9.71], [4.4, 6.54, 3.64], [3.11, 0.3, 3.79], [2.83, 5.11, 5.36], [9.01, 0.43, 1.83], [7.88, 4.18, 1.67], [2.41, 4.66, 2.55], [3.9, 0.48, 5.93], [0.83, 1.27, 6.16], [5.98, 8.76, 5.7], [5.69, 5.57, 1.46], [0.48, 6.11, 0.33], [7.72, 9.12, 3.19], [8.43, 2.47, 0.16], [4.08, 4.14, 9.06], [8.5, 0.0, 5.57], [8.4, 2.0, 3.51], [8.02, 4.67, 4.17], [0.22, 3.56, 1.9], [5.31, 4.13, 3.5], [10.06, 10.16, 7.98], [3.21, 5.54, 0.59], [1.27, 3.54, 7.5], [9.53, 4.04, 8.75], [0.36, 10.17, 10.18], [6.8, 3.09, 6.04], [8.18, 1.81, 7.83]]}}, "density": {"method": "The volume that VASP's r²SCAN+rVV10 gave after the learned potential's quench.", "known_error": "It was 4% from the measured density (root mean square) in 45 oxide glasses and dense films.", "g_per_cm3": 2.84}, "thermal_conductivity": {"method": "Calculated by the harmonic theory of Allen and Feldman, in r²SCAN+rVV10 without spin, by our plane-wave PAW DFT code. That relaxed the cell's atoms again at its volume, to 0.003 eV/Å, and found its force constants by perturbation theory, at 500 eV and Γ. They were interpolated to 4×4×4 wavevectors, with the long-ranged forces of the Born charges. A mode's diffusivity sums its couplings to the others by the heat flux, and we gave that sum's delta function a Gaussian's standard deviation of 1.7 meV, which is four spacings of the lower half of the modes. The modes have Bose–Einstein statistics, and the structure is frozen at every temperature. Anharmonicity, the long free paths of sound waves, any electrons' heat and a film's interfaces are left out.", "known_error": "It usually reads low, and it failed its check on films. For about 55 bulk oxide glasses at room temperature, it gave a median 0.8 of the measured value, and 0.65 to 1.1 for eight in ten. About a quarter of those were measured as diffusivities, which we multiplied by our own heat capacities. For 19 oxide and nitride films the median was 0.8 too, but that range was 0.5 to 1.6, and it predicted the changes between one laboratory's films no better than assuming none. In–Zn and In–Ga–Zn oxides read 0.45 to 0.75, and no oxide of Hf or Zr could be checked. Other temperatures are nearly unchecked, and the cold values can be much lower still, as Si₃N₄'s was at 100 K.", "at_300_k_w_per_m_k": 1.26, "along_x_y_and_z_at_300_k_w_per_m_k": [1.3, 1.12, 1.37], "by_temperature_w_per_m_k": {"100 K": 0.489, "150 K": 0.769, "200 K": 0.985, "250 K": 1.15, "300 K": 1.26, "400 K": 1.42, "500 K": 1.51, "600 K": 1.57}}, "dielectric_response": {"method": "Perturbation theory in r²SCAN+rVV10 by our DFT code, on a shifted 2×2×2 mesh, with the ions' part from the harmonic modes at Γ. One soft mode can dominate that part in a cell.", "known_error": "These weren't themselves checked against measurements. In 356 oxide cells both constants were a median 2% above those of a method in VASP, whose static constant erred by about 25% against measured oxides. That one was 1.6 to 1.8 times too high for five of nine films with much La or Zr, and only 0.4 to 0.6 of the four highest measured constants, those of Nb₂O₅, SrTa₂O₆, LaLuO₃ and a bismuth borate.", "electronic_dielectric_constant": 3.16, "static_dielectric_constant": 8.24, "mean_born_charges_e": {"Al": 2.76, "B": 2.02, "N": -2.15, "O": -1.89}}, "notes_on_the_results": {"caution": ["In this cell, as last relaxed in r²SCAN+rVV10 by our DFT code, boron has only two neighbours within 2 Å at 1 of 15 sites. The learned potential's fast quench often leaves such atoms, which a real glass needn't have. In r²SCAN+rVV10, cells with them typically have a harmonic mode at 1,800 to 2,100 cm⁻¹, which cells without them lack."]}, "run_times": ["r²SCAN+rVV10 relaxation, perturbation theory with a field and Allen–Feldman sums in our DFT code (102 atoms): 325 s on 16 vCPUs (AMD EPYC)."]}